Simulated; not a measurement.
{"formula": "Y2Ga8Al", "space_group": "P4/mmm", "property": "optical response and colour of a metal", "method": {"name": "r²SCAN", "program": "dft", "known_error": "In our tests on 21 metals, its reflectance near 633 nm missed the measured one by 4 percentage points in the median, but by 19 to 28 in copper, TiN and AuAl₂, and in an earlier test by 38 in VN."}, "notes": ["The spectrum is that of independent particles, without local fields or spin–orbit coupling. The free electrons' damping isn't calculated, but taken as 0.1 eV. The transitions between bands are smeared by 0.1 eV, and their lifetimes, which would smooth peaks and dips, are left out.", "A reflectance is a flat surface's at normal incidence, and the colour is that of its mirror reflection in daylight. They and ε are means over polarisations. The film is free-standing and has that mean ε, and the sunlight is AM1.5G. The sphere is far smaller than the wavelength, and a value for a range is a mean over photon energy.", "The lowest plasmon is taken as the first energy at which ε₁ rises through zero with an ε₂ under 2, or under 5 if that zero is sharp. The strongest peak of energy loss can lie far higher. Over 8 eV ε₁ often grazes zero, so the plasmon can be many eV wide, and another zero could have counted. Its energy hasn't been tested against measurement."], "values": {"unscreened_plasma_energy_of_free_electrons_eV": 5.64, "least_unscreened_plasma_energy_over_polarisations_eV": 5.52, "polarisation_of_plasmon_and_onset": "none, as they are those of the mean ε", "lowest_plasmon_eV": 14.11, "interband_onset_eV": null, "reflectance_percent": {"450 nm": 71, "550 nm": 74, "633 nm": 74, "650 nm": 73}, "permittivity_at_633_nm": {"ε1": -20, "ε2": 30}, "interband_ε2": {"0.5 eV": 173, "0.75 eV": 92, "1 eV": 59, "1.25 eV": 42, "1.5 eV": 37, "2 eV": 28, "3 eV": 13, "5 eV": 7.4}, "plasmonic_quality_−ε1/ε2_at_633_nm": 0.67, "colour_CIELAB": {"L*": 89, "a*": -1, "b*": 2, "C*": 2}, "sunlight_absorbed_by_an_opaque_piece_percent": 24, "daylight_through_a_10_nm_film_percent": 14, "width_of_hyperbolic_range_eV": 0.0, "absorption_of_a_small_sphere_in_water_um2_per_um3": {"400 to 700 nm": 9.8, "700 to 1350 nm": 2.6}, "mean_interband_ε2_from_800_to_2500_nm": 71}, "structure": {"cell": {"a": 4.393, "c": 10.982}, "sites": [["Y", "2g", 0, 0, 0.3098], ["Ga", "2e", 0, 0.5, 0.5], ["Ga", "2h", 0.5, 0.5, 0.3111], ["Ga", "4i", 0, 0.5, 0.1263], ["Al", "1a", 0, 0, 0]], "relaxed_in": "r²SCAN", "starting_structure": "a calculated one from the Alexandria database"}, "ground_state": {"method": "r²SCAN", "program": "dft", "energy_above_hull_meV_per_atom": 81, "magnetic_order": "none"}, "notes_on_the_results": {"notes": ["The free electrons' plasma energy is 5.64 eV (5.5 across c and 5.9 along c). With the transitions between bands, the lowest plasmon lies at 14.11 eV, where the mean ε₁ rises through zero and ε₂, with the free electrons' part, is 0.15.", "The mean ε₂ of the transitions between bands is already over 1 at 0.3 eV, the lowest energy that is looked at, so no onset is given. A clear window, in which it stays under 1 just above the plasmon, is looked for only where the plasmon lies under 5 eV.", "The absorption of a small sphere of it in water has no strong, clear peak between 0.5 and 5 eV, but rises to 64 μm² per μm³ by 5 eV. The sphere's plasmon needs ε₁ near −3.5 and a small ε₂."]}, "run_times": {"this_property": ["r²SCAN single point with independent-particle optics (11 atoms, 294 k-points, 147-point k-mesh for the optics, 138 bands, k·p interpolation between the k-points): 2.0 min on 4 vCPUs (AMD EPYC)."]}}